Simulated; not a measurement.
{"formula": "Sr2NdTaO6", "space_group": "P2_1/c", "property": "point defect", "of": {"defect": "Nd on Sr's site"}, "method": {"name": "HSE06 supercell at one k-point, with the atoms held where r²SCAN left them after a search in PBEsol, and corrected for its size, with the 4f electrons of Nd held in the core, as many as Nd³⁺ has", "program": "VASP 6.6.1, with our DFT code for the band gap and the permittivities, and pydefect 0.10.1 for the correction", "known_error": "This sort of defect wasn't checked systematically, but donors' levels deeper than 0.1 eV were 0.3 eV from measured ones on average, and anion vacancies' 0.5 eV; any level at which the 4f shell of Nd gains or loses an electron is missing, and so is any charge that needs one."}, "notes": ["Charges from +1 to −1 were calculated, in a supercell of 80 atoms whose images lie 11.7 Å apart. There, at one mean-value k-point, away from Γ, VASP relaxed ten defect structures with PBEsol, and then, with r²SCAN, the best at each charge that the defect held. A relaxation stops, often at its first step in the second functional, once it is predicted to gain under 4 meV more in the first or 8 meV in the second, and that gain is counted. One that runs out of steps may have up to 50 meV left. The size correction (after Kumagai and Oba) uses a static permittivity of 27 to 36 by axis.", "Only the nearest neighbours are listed, so longer bonds may be left out.", "In such a compound of Ta, HSE06's gap may be too wide as well as too narrow, and the levels' depths err with it.", "The remaining notes are on the crystal's structure and ground state.", "Nd is calculated as trivalent, with its 4f electrons held in the core, so their moment and levels are left out. Its PAW file is pslibrary's, regenerated with an added f projector that was set by agreement with VASP.", "The gap in r²SCAN is usually too narrow, but the 4f levels that are left out, above all Pr's and Tb's, can really lie inside a wide gap, and make the real one narrower still.", "The ground state's values with spin–orbit coupling are our DFT code's without it, plus the changes that VASP finds in r²SCAN, since our DFT code can't add it with our PAW files that hold 4f electrons in the core."], "caution": "Some of these results are doubtful; see the notes after them.", "values": {"host_band_gap_eV": 5.27, "stable_charges": [1, 0], "further_charges_may_be_stable": true, "transition_levels": [{"charges": "+1/0", "above_valence_band_eV": null, "below_conduction_band_eV": null}]}, "structure": {"cell": {"a": 5.871, "b": 6.015, "c": 10.203, "beta": 124.82}, "sites": [["Sr", "4e", 0.2604, 0.0443, 0.7487], ["Nd", "2a", 0, 0, 0], ["Ta", "2d", 0.5, 0, 0.5], ["O", "4e", 0.1772, 0.0352, 0.2722], ["O", "4e", 0.2735, 0.6863, 0.0469], ["O", "4e", 0.3732, 0.2729, 0.555]], "relaxed_in": "r²SCAN", "starting_structure": "a measured one from the Crystallography Open Database"}, "ground_state": {"method": "r²SCAN", "program": "our DFT code", "energy_above_hull_meV_per_atom": 0, "magnetic_order_without_4f_moments": "none"}, "notes_on_the_results": {"notes": ["VASP then ran HSE06 on two of the defect's structures and on the perfect cell, with the atoms held. Those are the states that were stable in r²SCAN or might become so, and the hybrid hasn't tested any other charge. The valence-band top is the perfect cell's highest level, moved by r²SCAN's step from its k-point to the true top, and the gap of 5.3 eV is HSE06's by our DFT code. These values leave out spin–orbit coupling, which narrows the ground state's gap by 0.06 eV. The 4f electrons of Nd are held in the core, so any band edge, level or trapping that they would bring is left out.", "As the Fermi level rises through the gap, the defect's charge goes from +1 to 0. (+1/0) isn't settled: at a charge of 0, the study in r²SCAN, with self-interaction taken out, traps its electron, and the hybrid binds it less than that study does, and by under 0.6 eV if at all, on a structure from that study. It isn't known whether the defect can turn negative.", "Counting from the valence-band top, the study from r²SCAN's energies, in the same gap, has (+1/0) at 4.91 eV. That study's energy at a charge of 0 isn't plain r²SCAN's, whose self-interaction tends to spread a carrier. The trapped electron's energy is taken from its orbital, as calculated in the same structure without that carrier.", "At a charge of +1, it has 8 O at 2.38 to 2.93 Å, where Sr had 8 O at 2.50 to 3.01 Å.", "With self-interaction taken out, the study in r²SCAN traps an electron 0.36 eV from the conduction-band bottom, at a charge of 0. Methods can differ by half an eV or more on such a carrier, even on one structure.", "At a charge of −1 the extra electrons spread widely from each of the search's usual starting structures that settled in PBEsol, whose conduction band lies too low. So four distorted starting structures were relaxed again at a k-point where that band lies 0.18 eV higher. None gave a settled structure with those electrons localised in the gap. A DX centre isn't ruled out.", "These further numbers aren't settled. A state at a charge of 0 isn't counted, since a carrier is bound less than in r²SCAN with its self-interaction taken out. If it is counted, then by HSE06's own states, at +1 and 0, (+1/0) lies 0.00 eV below the conduction-band bottom.", "No starting structure put a second electron into the first one's distortion, so a state with two may lie lower than any here, which would deepen its level or add one."]}, "run_times": {"this_property": ["Our DFT code, r²SCAN single point (20 atoms, 36 k-points): 9 s on 4 vCPUs (Intel Xeon 6975P-C).", "Our DFT code, HSE06 single point with band energies (20 atoms, 24 k-points, bands at 4 k-points): 97 s on 16 vCPUs (AMD EPYC).", "Our DFT code, r²SCAN single point with band energies (20 atoms, 64 k-points, bands at 4 k-points): 29 s on 4 vCPUs (AMD EPYC).", "Our DFT code, r²SCAN DFPT Γ-point phonons, permittivity and Born charges with their ground state (20 atoms, 36 k-points, 144-point k-mesh for the field's response in a reduced basis): 9.6 min on 16 vCPUs (AMD EPYC).", "pydefect, finite-size charge corrections, 16 runs: 1 to 3 s each on 4 vCPUs (AMD EPYC), summing to 35 s.", "Its runs, timed or not, include those on the perfect crystal, and the semilocal search for the defect's structures."]}}